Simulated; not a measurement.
{"formula": "Ba6SbB3S12", "space_group": "P2_1/c", "property": "relaxed structure and ground state", "method": {"name": "PBEsol", "program": "VASP 6.6.1", "in_general": "The crystal is relaxed with density functional theory in VASP, a plane-wave PAW code, using PBEsol, a GGA functional, with spin. DFT starts from a learned potential's guess (PET-MAD or PET-OMat) where that lies near the starting structure, and from the starting structure too where the guess goes far. A few collinear magnetic orders are tried wherever a moment survives, and the relaxation keeps the starting symmetry unless such an order lowers it. All this is at 0 K, for perfectly ordered crystals, without zero-point energy, spin–orbit coupling, a Hubbard U or long-range dispersion forces. VASP gives the energies, forces and stresses, and our own optimiser moves the atoms and the cell, with the stress corrected for the finite cutoff."}, "values": {"volume_Å3_per_atom": 24.6, "density_g_per_cm3": 4.18, "formation_energy_eV_per_atom": -1.445, "band_gap_eV": 2.39, "least_direct_gap_eV": 2.41, "magnetic_order": "none"}, "structure": {"cell": {"a": 12.768, "b": 20.903, "c": 8.278, "beta": 101.5}, "sites": [["Ba", "4e", 0.0132, 0.1593, 0.3713], ["Ba", "4e", 0.1093, 0.6316, 0.6623], ["Ba", "4e", 0.2651, 0.0826, 0.0618], ["Ba", "4e", 0.2701, 0.0136, 0.5532], ["Ba", "4e", 0.3672, 0.6376, 0.4084], ["Ba", "4e", 0.4831, 0.6672, 0.974], ["Sb", "4e", 0.2625, 0.2506, 0.2362], ["B", "4e", 0.0574, 0.0058, 0.7699], ["B", "4e", 0.2331, 0.7194, 0.032], ["B", "4e", 0.4709, 0.5325, 0.7348], ["S", "4e", 0.0796, 0.0195, 0.2415], ["S", "4e", 0.0943, 0.0859, 0.7122], ["S", "4e", 0.114, 0.2044, 0.0333], ["S", "4e", 0.1249, 0.7403, 0.3988], ["S", "4e", 0.1668, 0.5482, 0.3505], ["S", "4e", 0.2299, 0.6328, 0.036], ["S", "4e", 0.2649, 0.1548, 0.4219], ["S", "4e", 0.3344, 0.5571, 0.7334], ["S", "4e", 0.3421, 0.7392, 0.6655], ["S", "4e", 0.4122, 0.2056, 0.1245], ["S", "4e", 0.4347, 0.4088, 0.3134], ["S", "4e", 0.4936, 0.5494, 0.2071]], "relaxed_in": "PBEsol", "starting_structure": "a measured one from the Crystallography Open Database", "before_relaxation": {"space_group": "P2_1/c", "cell": {"a": 12.925, "b": 21.139, "c": 8.419, "beta": 101.74}, "sites": [["Ba", "4e", 0.0126, 0.159, 0.3737], ["Ba", "4e", 0.1091, 0.6313, 0.6559], ["Ba", "4e", 0.2638, 0.0829, 0.0563], ["Ba", "4e", 0.2687, 0.0124, 0.5466], ["Ba", "4e", 0.3694, 0.6373, 0.403], ["Ba", "4e", 0.4865, 0.667, 0.9672], ["Sb", "4e", 0.2602, 0.2471, 0.2368], ["B", "4e", 0.0562, 0.0051, 0.7679], ["B", "4e", 0.2359, 0.7206, 0.0245], ["B", "4e", 0.4715, 0.5309, 0.734], ["S", "4e", 0.0785, 0.0196, 0.2357], ["S", "4e", 0.0914, 0.0843, 0.7092], ["S", "4e", 0.1116, 0.2049, 0.0375], ["S", "4e", 0.1332, 0.7378, 0.3924], ["S", "4e", 0.1647, 0.5492, 0.3426], ["S", "4e", 0.2311, 0.6351, 0.0287], ["S", "4e", 0.2633, 0.1532, 0.4149], ["S", "4e", 0.3364, 0.5559, 0.7263], ["S", "4e", 0.3461, 0.7396, 0.6566], ["S", "4e", 0.4083, 0.2063, 0.1268], ["S", "4e", 0.4335, 0.4127, 0.3144], ["S", "4e", 0.4939, 0.5497, 0.2012]]}}, "measured": ["The calculation began from the structure of COD 4342932 (Li et al., Inorganic Chemistry, 2015, doi:10.1021/acs.inorgchem.5b00189)."], "notes_on_the_results": {"notes": ["Relaxed Ba₆SbB₃S₁₂: space group P2_1/c, 88 atoms in the primitive cell, 24.60 Å³ per atom, 4.18 g/cm³", "Neighbours: Ba1 and Ba2 have 9 S at 3.07 to 3.72 Å [more S from 4.39 Å]. Ba3 and Ba6 have 9 S at 3.11 to 3.45 Å. Ba4 has 8 S at 3.10 to 3.28 Å. Ba5 has 9 S (8 at 3.07 to 3.27 and 1 at 3.75 Å). Sb has 4 S (2 at 2.47, 1 at 2.52 and 1 at 3.27 Å) [SbS₃ trigonal pyramid; 2 more S at 3.52 Å]. B1, B2 and B3 have 3 S at 1.80 to 1.83 Å. S1, S2, S11 and S12 have 1 B at 1.81 to 1.83 Å and 4 Ba at 3.11 to 3.36 Å. S3 and S10 have 1 Sb at 2.47 Å and 4 Ba at 3.16 to 3.44 Å. S4, S5, S6 and S8 have 1 B at 1.80 to 1.82 Å and 5 Ba at 3.07 to 3.75 Å. S7 has 2 Sb at 2.52 and 3.27 Å and 4 Ba at 3.14 to 3.34 Å. S9 has 1 B at 1.81 Å and 5 Ba (4 at 3.07 to 3.28 and 1 at 3.72 Å). The shortest Ba–B distance is 3.43 Å and Ba–Sb 3.80 Å.", "Formation energy: −1.445 eV per atom, from bcc Ba (space group Im-3m), rhombohedral Sb (space group R-3m), α-rhombohedral B (space group R-3m) and orthorhombic S₈ (space group Fddd).", "Magnetism: no moments survive from a start with parallel spins.", "Band gap (PBEsol): 2.39 eV, indirect, from a point near k = (0.19, 0.01, −0.4) to the zone-boundary point k = (0.5, 0, 0). The least direct gap is 2.41 eV, at a point near k = (0.15, 0, −0.17). Here k is in the reciprocal axes of the conventional cell."]}, "run_times": {"this_calculation": ["The learned potential PET-MAD, first guess at the structure, which DFT may not use (88 atoms): 20 s on 4 vCPUs (AMD EPYC).", "VASP, PBEsol single point, 2 runs (88 atoms): 20 min (4 k-points, spin-polarised, light settings) and 45 min (12 k-points) on 32 vCPUs.", "The learned potential PET-OMat, finite-difference Hessian to precondition DFT's relaxation (88 atoms): 60 s on 4 vCPUs (AMD EPYC).", "VASP, PBEsol relaxation (88 atoms, 4 k-points, 6 steps): 84 min on 32 vCPUs (AMD EPYC).", "VASP, PBEsol single point with band energies (88 atoms, 6 k-points, bands at 125 k-points): 9.4 h on 32 vCPUs (Intel Xeon).", "Together these used 381 vCPU-hours."]}}